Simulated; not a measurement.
{"formula": "HoCr2Si2", "space_group": "I4/mmm", "property": "a calculation that gave no result", "of": {"calculation": "a search for hops corrected by DFT", "settings": {"ion": "Cr", "by": "interstitial", "directions": 1}}, "method": {"name": "a search for hops corrected by DFT, for the crystal as relaxed in r²SCAN", "program": "UPET 0.3.1, and our DFT code"}, "notes": ["The remaining notes are on the crystal's structure and ground state.", "Ho is calculated as trivalent, with its 4f electrons held in the core, so their moment and levels are left out. Its PAW file is pslibrary's, regenerated with an added f projector that was set by agreement with VASP.", "r²SCAN can give a metal moments that are too large, or that the real one lacks, and can choose the wrong order.", "r²SCAN's large moments on Cr made several metals' volumes over 5% too large in our tests."], "structure": {"cell": {"a": 3.957, "c": 10.677}, "sites": [["Ho", "2a", 0, 0, 0], ["Cr", "4d", 0, 0.5, 0.25], ["Si", "4e", 0, 0, 0.389]], "relaxed_in": "r²SCAN", "starting_structure": "a measured one from the Crystallography Open Database"}, "ground_state": {"method": "r²SCAN", "program": "our DFT code", "energy_above_hull_meV_per_atom": 0, "magnetic_order_without_4f_moments": "antiferromagnetic"}, "notes_on_the_results": {"notes": ["No barrier is given for interstitial Cr, since DFT didn't settle the saddle in 10 steps from the learned potential's structure. The search ran in the learned potential PET-OMat, in a supercell of 45 atoms that repeats every 9.9 Å, with the crystal's lattice held. The interstitial is neutral, since the crystal is a metal. In PET-OMat the perfect supercell is slightly unstable: relaxed from small random shifts, its atoms end up to 0.16 Å from their sites, and its energy falls by 4.1 meV per atom, or 0.18 eV in all. The hops are those of the distorted supercell, with one of each kind standing for the rest. As the potential relaxes it in this supercell, without DFT, the interstitial is at (0.00, 0.00, 0.16), with 4 Cr at 2.37 Å, 5 Si at 2.45 to 2.75 Å and 1 Ho at 2.48 Å. Energies are counted from the interstitial's lowest form, and the potential's values, in the same supercell, are in brackets. Those values, all of the potential's other figures below and the lengths of the hops come from structures that the potential relaxed and DFT didn't. The hop calculated in r²SCAN is one in which 2 atoms move together, by 2.21 and 2.18 Å, with its saddle at 0.92 eV (0.87). DFT's steps broke off before they had settled the saddle at 0.92 eV, so that energy is only the last step's, and is no result. The potential's own energies, on structures that it relaxed and DFT didn't, give 0.87 eV in this supercell. Taken as they stand, DFT's give a path in the ab plane at 0.92 eV. That figure comes from a run that broke down, so it is no result. The potential's own figures are also in doubt, since the top of a hop that may decide the barrier changes from 0.87 to 1.37 eV between supercells of 45 and 270 atoms. Within one search, any second potential only recalculates the energies, with no atom moved, and its figures aren't given here."]}, "run_times": {"this_calculation": ["The learned potential PET-OMat, relaxations and nudged elastic bands for an interstitial's hops, then single points of the smaller cell in MACE-MPA-0 (46 atoms, at least 3 paths, minima and saddles relaxed again with 271 atoms): 3.2 min on 16 vCPUs (Intel Xeon).", "The learned potential PET-OMat, finite-difference Hessian to precondition DFT's steps, 2 runs (46 atoms): 20 to 21 s each on 4 vCPUs (AMD EPYC).", "Our DFT code, r²SCAN single point, 19 runs (46 atoms, 72 k-points, spin-polarised): 85 s to 4.6 min each on 16 vCPUs, summing to 43 min.", "Together these used 12 vCPU-hours."]}}